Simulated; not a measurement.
{"formula": "Na3Sr(O2)4", "space_group": "Fmmm", "property": "relaxed structure and formation energy", "method": {"name": "r²SCAN", "program": "dft", "known_error": "On oxides and halides in our tests, it missed measured formation enthalpies by 0.07 eV per atom and volumes by 1% on average. Its competing phases and elements may have used any of our builds. Put on one zero, their energies agreed within 0.13 meV per atom in nine of ten, but about one magnetic run in fifty ended in another state."}, "notes": ["A learned potential took the relaxation's first steps, and DFT finished it. No distortion of lower symmetry was looked for, except any that an order of spins or orbitals brings, so the crystal may be unstable against one.", "The hull is built from a list of measured and predicted phases of these elements, in the same method. Most of those were relaxed by a learned potential and then loosely by DFT, which in a few left the potential's cell as it was.", "The states at the Fermi level are averaged over about 0.1 eV.", "A label such as Na1 counts that element's sites, in the structure's order.", "The formation energy is relative to bcc Na, fcc Sr (ferromagnetic in r²SCAN, unlike the real metal; the moments lower that metal by about 8 meV per Sr atom) and O₂ molecules.", "Our list of phases has no other structure of this formula, so none was compared.", "r²SCAN can give a metal moments that are too large, or that the real one lacks, and can choose the wrong order."], "caution": "Some of these results are doubtful; see the notes after them.", "structure": {"cell": {"a": 7.977, "b": 8.421, "c": 9.552}, "sites": [["Na", "4a", 0, 0, 0], ["Na", "8f", 0.25, 0.25, 0.25], ["Sr", "4b", 0, 0, 0.5], ["O", "16m", 0, 0.081, 0.2454], ["O", "16o", 0.2401, 0.1687, 0]], "relaxed_in": "r²SCAN", "before_relaxation": {"source": "a calculated one from the Alexandria database", "space_group": "Fmmm", "cell": {"a": 8.051, "b": 8.6, "c": 9.783}, "sites": [["Na", "4a", 0, 0, 0], ["Na", "8f", 0.25, 0.25, 0.25], ["Sr", "4b", 0, 0, 0.5], ["O", "16m", 0, 0.0809, 0.2482], ["O", "16o", 0.2409, 0.1696, 0]]}}, "values": {"formation_energy_eV_per_atom": -1.12, "energy_above_hull_meV_per_atom": 46, "cohesive_energy_eV_per_atom": 3.43, "band_gap_eV": 0.0, "states_at_fermi_level_per_eV_per_atom": 0.54, "unenhanced_sommerfeld_coefficient_mJ_per_K2_per_mol_of_atoms": 1.27, "density_g_per_cm3": 2.95, "volume_Å3_per_atom": 13.37, "magnetic_order": "ferromagnetic", "kind_of_order_is_decided_in_this_method": true, "net_moment_μB_per_formula_unit": 3.0, "dimensions_of_bonding": 3, "is_polar": false, "nearest_neighbours_Å": {"O–O": 1.36, "Na–O": 2.38, "Sr–O": 2.51}, "neighbours": {"Na1": "8 O (4 at 2.38 and 4 at 2.44 Å)", "Na2": "8 O (4 at 2.45 and 4 at 2.49 Å)", "Sr": "8 O (4 at 2.51 and 4 at 2.53 Å) [4 more O at 3.38 Å]", "O1": "1 O at 1.36 Å, 3 Na (1 at 2.44 and 2 at 2.45 Å) and 1 Sr at 2.53 Å", "O2": "1 O at 1.38 Å, 3 Na (1 at 2.38 and 2 at 2.49 Å) and 1 Sr at 2.51 Å"}, "shortest_distances_of_other_pairs_Å": {"Na–Na": 3.76, "Na–Sr": 3.76}, "lowest_mixture_of_other_formulas": [{"formula": "NaO2", "space_group": "Pnnm", "share_of_atoms": 0.75, "formation_energy_eV_per_atom": -0.856, "structure_is_from": "the Materials Project"}, {"formula": "SrO2", "space_group": "C2/c", "share_of_atoms": 0.25, "formation_energy_eV_per_atom": -2.097, "structure_is_from": "OQMD"}], "energy_above_that_mixture_meV_per_atom": 46}, "notes_on_the_results": {"notes": ["Through its 8 O, each Na shares edges with 8 Na and 4 Sr. Through its 8 O, Sr shares edges with 12 Na.", "The SrO₂ in the mixture lies 9 meV per atom below a measured form, which is in space group I4/mmm (COD 1010114).", "The relaxed crystal is itself among the listed phases, one from Alexandria.", "The crystal's O₂ or O₃ groups have unpaired electrons, which r²SCAN spreads into a band. The superoxides of K, Rb and Cs are really insulators (Kováčik et al., 2012, arXiv:1206.1423), and this crystal may well be one too."]}, "run_times": {"relaxation_and_ground_state": ["The learned potential PET-MAD, first guess at the structure, which DFT may not use (12 atoms): 10 s on 4 vCPUs (Intel Xeon).", "r²SCAN single point, 5 runs (12 atoms): from 10 s (6×6×6 k-mesh, light settings) to 15 s (192 k-points, spin-polarised, light settings) on 4 vCPUs, summing to 59 s.", "r²SCAN single point, 12 runs (spin-polarised): from 10 s (24 atoms, 108 k-points, light settings) to 42 s (24 atoms, 300 k-points) on 16 vCPUs (Intel Xeon), summing to 3.5 min.", "r²SCAN relaxation, 6 runs (spin-polarised): from 18 s (12 atoms, 245 k-points, 8 steps) to 66 s (24 atoms, 144 k-points, 7 steps) on 16 vCPUs (Intel Xeon), summing to 4.9 min.", "r²SCAN single point with band energies, 2 runs (12 atoms, 600 k-points, spin-polarised): 17 s (bands at 8 k-points) and 39 s (bands at 280 k-points) on 16 vCPUs (Intel Xeon).", "Together these used 2.6 vCPU-hours."]}}